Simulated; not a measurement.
{"formula": "C14H28MnN6O4S2", "space_group": "P-1", "property": "effective masses", "method": {"name": "r²SCAN+rVV10 without spin–orbit coupling or phonons, as the bare bands' conductivity masses, averaged over each edge's carriers at 300 K", "program": "The DFT code and BoltzTraP2 26.3.1"}, "notes": ["A carrier's mass is the harmonic mean over directions.", "The distance to the next band is the least at one k-point, among the states within 0.1 eV of the edge.", "A density-of-states mass is that of one band with both spins which would hold as many carriers.", "The moments are held in their order, which a real crystal may have lost at 300 K. Another order, even of nearly the same energy, can halve or double a heavy mass.", "Values are capped at 50 mₑ. A heavier mass is only rough, and the interpolation's noise can make it far too light.", "Coordinates of k are in the reciprocal axes of the conventional cell.", "The remaining notes are on the crystal's structure and ground state.", "Without a U, the gap in r²SCAN+rVV10 of a compound with moments on an open d shell can be several times too narrow.", "r²SCAN+rVV10 can choose the wrong magnetic order, or give one to a crystal that really has none."], "caution": "Some of these results are doubtful; see the notes after them.", "structure": {"cell": {"a": 6.981, "b": 9.315, "c": 9.637, "alpha": 80.36, "beta": 66.6, "gamma": 63.79}, "sites": [["N", "2i", 0.2314, 0.8562, 0.379], ["N", "2i", 0.2532, 0.3719, 0.8924], ["N", "2i", 0.2953, 0.8478, 0.8227], ["H", "2i", 0.0425, 0.4447, 0.7657], ["H", "2i", 0.0638, 0.7145, 0.5134], ["H", "2i", 0.0476, 0.7987, 0.2946], ["H", "2i", 0.1161, 0.5936, 0.7981], ["H", "2i", 0.3212, 0.438, 0.6648], ["H", "2i", 0.3377, 0.6652, 0.5195], ["H", "2i", 0.2783, 0.1816, 0.0358], ["H", "2i", 0.1, 0.8381, 0.6146], ["H", "2i", 0.2878, 0.0222, 0.4616], ["H", "2i", 0.2753, 0.5383, -0.0008], ["H", "2i", 0.5289, 0.4289, 0.8492], ["H", "2i", 0.5376, 0.8507, 0.3734], ["H", "2i", 0.4008, 1.0015, 0.2615], ["H", "2i", 0.5539, 0.6669, -0.0249], ["Mn", "1a", 0, 0, 0], ["C", "2i", 0.1542, 0.8649, 0.2705], ["C", "2i", 0.178, 0.4672, 0.7734], ["C", "2i", 0.1796, 0.7629, 0.5141], ["C", "2i", 0.2077, 0.2454, 0.9485], ["C", "2i", 0.373, 0.9375, 0.3676], ["C", "2i", 0.3835, 0.4203, 0.9454], ["C", "2i", 0.4649, 0.7556, 0.7365], ["O", "2i", 0.0944, 0.2003, 0.9077], ["O", "2i", 0.1956, 0.9403, 0.1508], ["S", "2i", 0.3012, 0.3729, 0.3805]], "relaxed_in": "r²SCAN+rVV10", "starting_structure": "a measured one from the Crystallography Open Database"}, "values": {"electron_mass_mₑ": 5.2, "electron_masses_by_direction_mₑ": {"at 18° from c": 3.3, "at 19° from the normal to the ac plane": 5.1, "at 25° from a": 13}, "electron_density_of_states_mass_mₑ": 4.6, "effective_density_of_conduction_states_at_300_K_per_cm3": 2.4e+20, "conduction_bottom_at": "near k = (0.22, 0.19, 0.12)", "distance_to_the_next_conduction_band_of_its_spin_eV": 0.0, "distance_to_the_conduction_bottom_of_the_other_spin_eV": 0.11, "hole_mass_mₑ": "over 50", "hole_masses_by_direction_mₑ": {"at 9° from the normal to the bc plane": "over 50", "at 10° from [011]": "over 50", "at 9° from [01−1]": "over 50"}, "hole_density_of_states_mass_mₑ": 13, "effective_density_of_valence_states_at_300_K_per_cm3": 1.1e+21, "valence_top_at": "zone-boundary point k = (0.5, 0, 0.5)", "distance_to_the_next_valence_band_of_its_spin_eV": 0.18, "distance_to_the_valence_top_of_the_other_spin_eV": 1.12}, "ground_state": {"method": "r²SCAN+rVV10", "program": "dft", "energy_above_hull_meV_per_atom": 161, "magnetic_order": "ferromagnetic", "kind_of_order_is_decided_in_this_method": false}, "notes_on_the_results": {"notes": ["Holes, whose edge lies at the zone-boundary point k = (0.5, 0, 0.5): 80 mₑ at 9° from the normal to the bc plane, 140 at 10° from [011] and 860 at 9° from [01−1], with a harmonic mean of 140. Their density-of-states mass, that of one band with both spins which would hold as many carriers as all their valleys do, is 12.6 mₑ. At the edge's own wavevector, the next band of its spin lies 0.23 eV lower. Among the states within 0.1 eV of the edge, that vertical distance falls to about 0.18 eV. The other spin's edge lies about 1.12 eV lower.", "HSE06 puts the valence top at zone-boundary point k = (0.5, 0, 0), so the holes' masses may differ from these.", "The remaining notes are on the crystal's structure and ground state.", "Its volume ends 11% smaller than in the measured structure from which it began. The calculation leaves out thermal and zero-point expansion.", "The magnetic order is undecided, since the lowest states are too close to rank with confidence.", "The gap depends on the order: in r²SCAN+rVV10 and on the same k-points, another state, with opposed spins and no net moment, has a gap that is 0.06 eV wider."], "on_the_method": {"known_error": "We have no test on magnets or on crystals of molecules or on bands as narrow as its electrons' and holes', whose masses depend strongly on the functional, and whose real carriers often hop as small polarons."}}, "run_times": {"this_property": ["r²SCAN+rVV10 single point with band energies, 6 runs (55 atoms, 96 k-points, spin-polarised): from 27 s (bands at 62 k-points) to 3.2 min (bands at 320 k-points) on 16 vCPUs, summing to 8.0 min.", "BoltzTraP2, band interpolation and Boltzmann transport (55 atoms, 9 bands, 401 irreducible k-points): 6 s on 4 vCPUs (AMD EPYC).", "Together these used 2.1 vCPU-hours."]}}